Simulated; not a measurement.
{"formula": "AgMg3(CO3)4", "space_group": "C2", "property": "electric field gradients and quadrupole couplings", "method": {"name": "r²SCAN", "program": "dft", "known_error": "In our tests on 74 crystals, none a known magnet or with a U, 83 quadrupole couplings lay typically 10% from the measured ones, but small ones can be far off, and in four salts with nearly degenerate d orbitals Fe's Mössbauer splittings were mostly 1.6 to 3 times too large."}, "notes": ["The gradients are for atoms at rest. Vzz is the tensor's principal value of largest size. A coupling is the size of eQVzz/h, for the isotope's tabulated quadrupole moment Q (Stone, IAEA, INDC(NDS)-0833, 2021). A site's number counts its element's sites in the structure's order.", "The gradients are those of the magnetic state, whose order, uneven filling of the orbitals or slight distortion can give a site a gradient or an asymmetry that the structure's symmetry forbids. Where it makes a site's atoms differ, the largest is given. An NQR line leaves out the hyperfine field of that order, which would split it.", "The remaining notes are on the crystal's structure and ground state.", "r²SCAN can choose the wrong magnetic order, or give one to a crystal that really has none."], "caution": "Some of these results are doubtful; see the notes after them.", "structure": {"cell": {"a": 7.504, "b": 9.54, "c": 6.069, "beta": 111.6}, "sites": [["Ag", "2a", 0, 0, 0], ["Mg", "2a", 0, 0.4223, 0], ["Mg", "4c", 0.227, 0.7393, 0.5423], ["C", "2b", 0, 0.0073, 0.5], ["C", "2b", 0, 0.4666, 0.5], ["C", "4c", 0.229, 0.697, 0.0447], ["O", "2b", 0, 0.6012, 0.5], ["O", "2b", 0, 0.8742, 0.5], ["O", "4c", 0.0676, 0.3993, 0.3648], ["O", "4c", 0.0816, 0.0755, 0.3805], ["O", "4c", 0.1783, 0.7609, 0.194], ["O", "4c", 0.2044, 0.2629, 0.0923], ["O", "4c", 0.2171, 0.561, 0.0286]], "relaxed_in": "r²SCAN", "starting_structure": "a calculated one from the Alexandria database"}, "values": {"sites": {"Ag": {"Vzz_1e21_V_per_m2": -11.0, "asymmetry": 0.57}, "Mg1": {"Vzz_1e21_V_per_m2": -0.33, "asymmetry": 0.29, "Vzz_axis": "at 49° to its shortest bond (to O)", "isotope": "25Mg", "quadrupole_coupling_size_MHz": 1.57, "highest_NQR_line_MHz": 0.464}, "Mg2": {"Vzz_1e21_V_per_m2": -0.35, "asymmetry": 0.63, "Vzz_axis": "at 24° to its shortest bond (to O)", "isotope": "25Mg", "quadrupole_coupling_size_MHz": 1.7, "highest_NQR_line_MHz": 0.479}, "C1": {"Vzz_1e21_V_per_m2": 3.02, "asymmetry": 0.11}, "C2": {"Vzz_1e21_V_per_m2": 3.24, "asymmetry": 0.0}, "C3": {"Vzz_1e21_V_per_m2": 3.03, "asymmetry": 0.22}, "O1": {"Vzz_1e21_V_per_m2": 12.8, "asymmetry": 0.98, "isotope": "17O", "quadrupole_coupling_size_MHz": 7.9, "highest_NQR_line_MHz": 2.1}, "O2": {"Vzz_1e21_V_per_m2": 12.3, "asymmetry": 0.95, "isotope": "17O", "quadrupole_coupling_size_MHz": 7.61, "highest_NQR_line_MHz": 2.03}, "O3": {"Vzz_1e21_V_per_m2": 12.7, "asymmetry": 0.97, "isotope": "17O", "quadrupole_coupling_size_MHz": 7.88, "highest_NQR_line_MHz": 2.1}, "O4": {"Vzz_1e21_V_per_m2": 11.5, "asymmetry": 0.82, "isotope": "17O", "quadrupole_coupling_size_MHz": 7.11, "highest_NQR_line_MHz": 1.94}, "O5": {"Vzz_1e21_V_per_m2": 11.4, "asymmetry": 0.91, "isotope": "17O", "quadrupole_coupling_size_MHz": 7.07, "highest_NQR_line_MHz": 1.9}, "O6": {"Vzz_1e21_V_per_m2": 12.4, "asymmetry": 0.84, "isotope": "17O", "quadrupole_coupling_size_MHz": 7.65, "highest_NQR_line_MHz": 2.08}, "O7": {"Vzz_1e21_V_per_m2": 11.4, "asymmetry": 0.91, "isotope": "17O", "quadrupole_coupling_size_MHz": 7.05, "highest_NQR_line_MHz": 1.89}}}, "ground_state": {"method": "r²SCAN", "program": "dft", "energy_above_hull_meV_per_atom": 22, "magnetic_order": "antiferromagnetic", "kind_of_order_is_decided_in_this_method": false}, "notes_on_the_results": {"notes": ["Where the asymmetry is near 1, Vzz's sign and axis say little.", "The remaining notes are on the crystal's structure and ground state.", "The crystal's relaxation began in space group R32 with 20 atoms in the primitive cell, and didn't keep that symmetry.", "The magnetic order is undecided, since the states that were compared may fill their orbitals differently.", "Against the structure on which the magnetic orders were first compared, the lowest one's relaxation shifts atoms by up to 0.26 Å.", "Without a U, the gap in r²SCAN of a compound with moments on an open d shell can be several times too narrow."]}, "run_times": {"this_property": ["r²SCAN single point with electric field gradients (40 atoms, 108 k-points, spin-polarised): 2.4 min on 16 vCPUs (AMD EPYC)."]}}